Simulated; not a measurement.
{"formula": "CePt2Ge2", "space_group": "P4/nmm", "property": "relaxed structure and formation energy", "method": {"name": "r²SCAN", "program": "our DFT code", "known_error": "On alloys and other crystals with few anions or none in our tests, it missed measured formation enthalpies by 0.05 eV per atom and volumes by 1.5% on average."}, "notes": ["A learned potential took the relaxation's first steps, and DFT finished it. No distortion of lower symmetry was looked for, except any that an order of spins or orbitals brings, so the crystal may be unstable against one.", "The hull is built from a list of measured and predicted phases of these elements, in the same method. Most of those were relaxed by a learned potential and then loosely by DFT, which in a few left the potential's cell as it was.", "In our tests the cohesive energies of 22 transition metals missed by 0.4 eV per atom on average, and a compound carries its elements' errors in proportion.", "The states at the Fermi level are averaged over about 0.1 eV.", "A label such as Pt1 counts that element's sites, in the structure's order.", "The formation energy is relative to fcc Ce, fcc Pt and diamond Ge.", "A real form can lie above another if it is made at high pressure or temperature. DFT can also misrank two forms, as r²SCAN puts rutile above anatase, and hcp Co above bcc.", "r²SCAN leaves the 4f electron of trivalent Ce at the Fermi level, which can make an insulator a metal. A partly filled 4f shell has several states in r²SCAN, and a calculation can end in one that is up to 0.1 eV per atom above the lowest.", "r²SCAN can give a metal moments that are too large, or that the real one lacks, and can choose the wrong order.", "The moment on Ce is the spin alone, without the orbital moment, which opposes the spin and is usually larger."], "values": {"formation_energy_eV_per_atom": -0.993, "energy_above_hull_meV_per_atom": 11, "cohesive_energy_eV_per_atom": 5.61, "band_gap_eV": 0.0, "states_at_fermi_level_per_eV_per_atom": 0.59, "unenhanced_sommerfeld_coefficient_mJ_per_K2_per_mol_of_atoms": 1.4, "density_g_per_cm3": 11.75, "volume_Å3_per_atom": 19.1, "magnetic_order": "antiferromagnetic", "kind_of_order_is_decided_in_this_method": true, "net_moment_μB_per_formula_unit": 0.0, "formation_energy_with_spin_orbit_eV_per_atom": -0.977, "band_gap_with_spin_orbit_eV": 0.0, "states_at_fermi_level_with_spin_orbit_per_eV_per_atom": 0.58, "dimensions_of_bonding": 3, "is_polar": false, "nearest_neighbours_Å": {"Pt–Ge": 2.47, "Ce–Ge": 3.27}, "neighbours": {"Ce": "8 Ge (4 at 3.27 and 4 at 3.35 Å) and 8 Pt at 3.34 Å [1 more Ge at 3.79 Å]", "Pt1": "4 Ge at 2.54 Å, 4 Pt at 3.11 Å and 4 Ce at 3.34 Å", "Pt2": "5 Ge (1 at 2.47 and 4 at 2.51 Å) and 4 Ce at 3.34 Å", "Ge1": "4 Pt at 2.51 Å, 4 Ge at 3.11 Å and 4 Ce at 3.27 Å", "Ge2": "5 Pt (1 at 2.47 and 4 at 2.54 Å) and 4 Ce at 3.35 Å [1 more Ce at 3.79 Å]"}, "lowest_mixture_of_other_formulas": null, "energy_above_that_mixture_meV_per_atom": null}, "structure": {"origin_choice": 2, "cell": {"a": 4.399, "c": 9.873}, "sites": [["Ce", "2c", 0.25, 0.25, 0.2548], ["Pt", "2a", 0.75, 0.25, 0], ["Pt", "2c", 0.25, 0.25, 0.6215], ["Ge", "2b", 0.75, 0.25, 0.5], ["Ge", "2c", 0.25, 0.25, 0.8713]], "relaxed_in": "r²SCAN", "before_relaxation": {"source": "a calculated one from the Materials Project", "space_group": "P4/nmm", "origin_choice": 2, "cell": {"a": 4.396, "c": 9.9}, "sites": [["Ce", "2c", 0.25, 0.25, 0.2545], ["Pt", "2a", 0.75, 0.25, 0], ["Pt", "2c", 0.25, 0.25, 0.6223], ["Ge", "2b", 0.75, 0.25, 0.5], ["Ge", "2c", 0.25, 0.25, 0.8711]]}}, "notes_on_the_results": {"notes": ["The values with spin–orbit coupling rest on a further run, with no atom moved and the spins started along c. All the others leave it out. In our tests on six compounds, our DFT code and VASP differed by 0.01 eV per atom on average in the coupling's effect on the formation energy. The coupling's change in the states at the Fermi level is only rough, above all near a band's edge, since its tetrahedra aren't corrected for the bands' curvature.", "Spin–orbit coupling's changes are from two runs, with it and without it. The run without it is a repeat from larger moments, since a first one ended in another state. The run without it has the ground state's energy to within 3 meV per atom, and no repeat with it ended clearly lower, though a few starts can't rule out a lower state.", "The crystal lies 11 meV per atom above another structure of this formula, one built by analogy with a form of LaPt₂Ge₂, in space group P2_1/c. That structure has a formation energy of −1.005 eV per atom and 19.2 Å³ per atom, and is listed with 20 atoms in its primitive cell. On its own mesh of k-points, that structure's gap is zero in r²SCAN.", "The relaxed crystal is itself among the listed phases, one from the Materials Project, and the Materials Project or the COD lists a sample in its space group."]}, "run_times": {"relaxation_and_ground_state": ["Our DFT code, r²SCAN single point, 4 runs (10 atoms): from 39 s (256 k-points, light settings) to 3.7 min (256 k-points, spin-polarised, light settings) on 4 vCPUs (AMD EPYC), summing to 6.8 min.", "Our DFT code, r²SCAN single point, 8 runs (spin-polarised): from 44 s (10 atoms, 512 k-points) to 2.3 min (20 atoms, 256 k-points) on 16 vCPUs (AMD EPYC), summing to 12 min.", "Our DFT code, r²SCAN relaxation, 2 runs (spin-polarised): 67 s (10 atoms, 196 k-points, 6 steps) and 3.7 min (20 atoms, 256 k-points, 4 steps) on 16 vCPUs (AMD EPYC).", "Our DFT code, r²SCAN single point with band energies (20 atoms, 256 k-points, bands at 138 k-points, spin-polarised): 2.9 min on 16 vCPUs (AMD EPYC).", "Our DFT code, r²SCAN single point with density of states (20 atoms, 75 k-points, 600-point k-mesh for the density of states, spin-polarised): 82 s on 16 vCPUs (AMD EPYC).", "Our DFT code, r²SCAN single point with density of states (20 atoms, 75 k-points, 600-point k-mesh for the density of states, spin-polarised): 11 min on 4 vCPUs (Intel Xeon).", "Our DFT code, r²SCAN+SOC single point with density of states, 3 runs (20 atoms, 75 k-points, 600-point k-mesh for the density of states): 29 min to 1.8 h each on 16 vCPUs, summing to 3.0 h.", "Together these used 55 vCPU-hours."]}}